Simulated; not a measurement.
{"formula": "CaPtCd2", "space_group": "Pnma", "property": "Bader charges", "method": {"name": "r²SCAN, with Bader's analysis of the density", "program": "our DFT code", "known_error": "In our tests on over 100 crystals, our DFT code's and VASP's mean charges of an element differed by 0.01 e in the median, and by about 0.3 e at most, in perchlorates, where our DFT code's match a calculation with all the electrons."}, "notes": ["A Bader charge is not an oxidation state: in a salt it's usually smaller, and in an alloy it also counts how the atoms share the space.", "Our own script averages the atoms' charges, and gives any maximum of the density on a bond between two like atoms of a non-metal or metalloid to those atoms.", "Electrons between the atoms, as in an electride, count as an atom's unless the density has a maximum there.", "The values leave out spin–orbit coupling."], "values": {"mean_charges_e": {"Ca": 1.4, "Pt": -1.38, "Cd": -0.01}, "mean_basin_volumes_Å3": {"Ca": 14.6, "Pt": 27.6, "Cd": 23.7}}, "structure": {"cell": {"a": 7.96, "b": 8.172, "c": 5.507}, "sites": [["Ca", "4c", 0.0335, 0.25, 0.0979], ["Pt", "4c", 0.3773, 0.25, 0.891], ["Cd", "8d", 0.1715, 0.0553, 0.5997]], "relaxed_in": "r²SCAN", "starting_structure": "a calculated one from the Materials Cloud three-dimensional crystals database, as copied in the data set Massive Atomic Diversity"}, "ground_state": {"method": "r²SCAN", "program": "our DFT code", "energy_above_hull_meV_per_atom": 7, "magnetic_order": "none"}, "notes_on_the_results": {"notes": ["The remaining notes are on the crystal's structure and ground state.", "The crystal lies 7 meV per atom above another structure of this formula, one built by analogy with a form of BaPtCd₂, in space group Cmcm."]}, "run_times": {"this_property": ["Our DFT code, r²SCAN single point with Bader charges (16 atoms, 250 k-points): 23 s on 16 vCPUs (AMD EPYC)."]}}